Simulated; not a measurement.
{"formula": "CoSbO4", "space_group": "I4_1md", "property": "surface energy and band edges", "of": {"face": "(1 0 1)", "terminations": ["Co, with O at 0.81 Å beneath it as cut", "O, with SbO2 at 0.26 Å beneath it as cut"]}, "method": {"name": "r²SCAN+U (U = 2.3 eV on Co) on a slab", "program": "dft"}, "notes": ["The cut breaks 13.8 Co–O (1.94 to 2.05 Å) and 3.4 Sb–O (1.99 Å) bonds per nm², for the two new faces together.", "The slab's two sides differ, so its energy and stress are their means, and any pair of numbers is in the order of the terminations.", "With a U, the d or f electrons at a face may have several states, and no other was sought.", "The slab is bare and stoichiometric. A learned potential (PET-OMat) chose its cut.", "The values leave out spin–orbit coupling.", "The remaining notes are on the crystal's structure and ground state.", "In our tests on oxides, the gap in r²SCAN with a U missed measured ones by 0.5 eV on average, and was about as often too wide as too narrow.", "r²SCAN+U can choose the wrong magnetic order, or give one to a crystal that really has none."], "caution": "Some of these results are doubtful; see the notes after them.", "values": {"mean_surface_energy_J_per_m2": null, "ionisation_energy_eV": null, "electron_affinity_eV": null}, "structure": {"cell": {"a": 6.475, "c": 6.183}, "sites": [["Co", "4a", 0, 0, 0], ["Sb", "4a", 0, 0, 0.4867], ["O", "8b", 0, 0.2011, 0.247], ["O", "8b", 0, 0.1927, 0.7372]], "relaxed_in": "r²SCAN+U (U = 2.3 eV on Co)", "starting_structure": "a calculated one from the Alexandria database", "slab": {"atoms": 60, "thickness_A": 22.4, "surface_cell": {"a": 5.52, "b": 5.52, "gamma": 108.2}}}, "ground_state": {"method": "r²SCAN+U", "program": "dft", "energy_above_hull_meV_per_atom": 30, "magnetic_order": "antiferromagnetic", "kind_of_order_is_decided_in_this_method": false}, "notes_on_the_results": {"notes": ["Those differ slightly, which adds to the error of any difference between the runs, and can by itself fail a check.", "As cut, the slab has an electric field inside, from a polar cut or from charge that passes between its sides, and it wasn't relaxed. Another termination of this face needn't have one. Such a field tilts a slab's levels, and makes its energy depend on its thickness. So its figures are unreliable, and none is given as a value."], "on_the_method": {"known_error": "None applies, since it gives no value."}}, "run_times": {"this_property": ["The learned potential PET-OMat, first guess at the structure, which DFT may not use (12 atoms): 8 s on 4 vCPUs (AMD EPYC).", "The learned potential PET-OMat, screening and relaxations of candidate slabs, 4 runs (at most 96 atoms): from 77 s (1 face) to 4.8 min (13 faces) on 16 vCPUs (AMD EPYC), summing to 10 min.", "r²SCAN+U relaxation in a fixed cell, 10 runs (spin-polarised): from 15 s (12 atoms, 96 k-points, 5 steps) to 7.1 min (72 atoms, 16 k-points, cell with vacuum, 7 steps) on 16 vCPUs (AMD EPYC), summing to 22 min.", "r²SCAN+U single point, 6 runs (12 atoms, spin-polarised): from 11 s (128 k-points) to 90 s (255 k-points) on 4 vCPUs, summing to 3.9 min.", "r²SCAN+U single point, 16 runs (spin-polarised): from 20 s (36 atoms, 9 k-points, cell with vacuum) to 50 min (96 atoms, 54 k-points, cell with vacuum) on 16 vCPUs, summing to 91 min.", "r²SCAN+U single point with band energies, 3 runs (spin-polarised, cell with vacuum): from 2.9 min (60 atoms, 16 k-points, bands at 38 k-points) to 9.6 min (96 atoms, 15 k-points, bands at 17 k-points) on 16 vCPUs, summing to 17 min.", "r²SCAN+U single point with band energies (12 atoms, 4×4×4 k-mesh, bands at 1 k-point, spin-polarised): 7 s on 4 vCPUs (AMD EPYC).", "HSE06 single point (12 atoms, 4×4×4 k-mesh, spin-polarised): 27 s on 16 vCPUs (AMD EPYC).", "HSE06 single point, with its SCF unconverged, 5 runs (spin-polarised, cell with vacuum): from 2.7 min (36 atoms, 9 k-points) to 11 min (48 atoms, 9 k-points) on 16 vCPUs (AMD EPYC), summing to 42 min.", "HSE06 single point, unfinished (48 atoms, 9 k-points, spin-polarised, cell with vacuum): 13 h on 16 vCPUs (AMD EPYC).", "r²SCAN+U single point, with its SCF unconverged (60 atoms, 16 k-points, spin-polarised, cell with vacuum): 22 min on 16 vCPUs (AMD EPYC).", "r²SCAN+U single point, with its SCF unconverged, 2 runs (spin-polarised, cell with vacuum): 52 min (60 atoms, 100 k-points) and 3.7 h (120 atoms, 60 k-points) on 32 vCPUs (AMD EPYC).", "r²SCAN+U single point, 3 runs (spin-polarised, cell with vacuum): from 33 min (60 atoms, 16 k-points) to 2.3 h (120 atoms, 60 k-points) on 32 vCPUs (AMD EPYC), summing to 3.5 h.", "r²SCAN+U single point, out of memory, 2 runs (spin-polarised, cell with vacuum): 5 s (60 atoms, 100 k-points) and 35 s (120 atoms, 60 k-points) on 32 vCPUs.", "r²SCAN+U relaxation in a fixed cell, with its SCF unconverged (60 atoms, 6 k-points, spin-polarised, cell with vacuum, 1 step): 14 min on 16 vCPUs (AMD EPYC).", "r²SCAN+U relaxation in a fixed cell (60 atoms, 6 k-points, spin-polarised, cell with vacuum, 10 steps): 1.7 h on 32 vCPUs (Intel Xeon).", "Together these used 572 vCPU-hours.", "These runs were for 5 cuts of its faces together."]}}